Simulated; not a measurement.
{"title": "Co-reactant's ligand exchange, on β-Si₃N₄(0001) with 6.0 NH₂ and 6.0 NH per nm²: first AlMe₂Cl monomer binds at N–H and loses Me as CH₄; and in this step N₂H₄ replaces the grafted group's Me with NHNH₂, releasing CH₄", "sort": "co-reactant's ligand exchange", "process": "Steps of this sort occur in a co-reactant's half-cycle of atomic layer deposition. These molecules and this surface are one of many combinations that were calculated for comparison, and need not be a working process.", "equation": "N–AlMeCl* + N₂H₄ → N–AlCl(NHNH₂)* + CH₄", "notation": "A star marks what is bound to the surface. The atoms before a grafted atom count the surface's hydrogens that its ligands have taken, and it may be bonded to more. Me is methyl.", "surface": "β-Si₃N₄(0001) with 6.0 NH₂ and 6.0 NH per nm², carrying the product of N–H* + AlMe₂Cl → N–AlMeCl* + CH₄. Its Al atom is bonded to one N and two NH₂ of the face's own", "molecules": ["AlMe₂Cl, chlorodimethylaluminium (DMAC)", "N₂H₄, hydrazine", "CH₄, methane"], "series": [{"series": "on several surfaces: first AlMe₂Cl monomer binds at X–H and loses Me as CH₄; and in this step N₂H₄ replaces the grafted group's Me with NHNH₂, releasing CH₄", "what_changes": "the surface", "here": "β-Si₃N₄(0001) with 6.0 NH₂ and 6.0 NH per nm²"}, {"series": "on β-Si₃N₄(0001) with 6.0 NH₂ and 6.0 NH per nm²: first a precursor of Al binds at N–H and loses Me as CH₄; and in this step N₂H₄ replaces the grafted group's Me with NHNH₂, releasing CH₄", "what_changes": "the rest of the precursor", "here": "AlMe₂Cl monomer"}, {"series": "on β-Si₃N₄(0001) with 6.0 NH₂ and 6.0 NH per nm²: first AlMe₂Cl monomer binds at N–H and loses Me as CH₄; and in this step HY replaces the grafted group's Me with Y, releasing CH₄", "what_changes": "the molecule HY", "here": "N₂H₄"}], "method": {"slab": "The slab was cut from the bulk crystal, with five atomic planes. Its lowest layers are held at the bulk's places, and their cut bonds are capped with H. Its top was annealed with the learned potential PET-MAD-S 1.6, and r²SCAN+rVV10 then chose among several forms. The cell has r²SCAN+rVV10's own lattice constants. The crystal's own narrow channels run straight through the slab, to its held back. For this record DFT relaxed all but the 60 held atoms of the slab's 164 (AlSi₄₅CH₄₇N₆₉Cl), in a periodic cell of 13.16 by 13.16 Å at 120° (1.50 nm²) that is 25 Å high. Any DFT that went into making the slab beforehand, as for its lattice constants, was done in our DFT code, another plane-wave PAW code.", "dft": "Plane-wave PAW DFT in VASP 6.6.1, with a cutoff of 500 eV, the Γ point alone, Gaussian smearing of 0.01 eV and a dipole correction. Each gas is one molecule in a box, at the same cutoff. The PAW datasets are VASP's Al, C_GW_new, Cl_h, H_GW, N_GW_new and Si, whose projectors are applied in real space on slabs. Structures were converged on r²SCAN+rVV10's own forces, to 0.03 eV/Å unless a doubt says otherwise, by our optimiser, in which a learned potential only chooses the next point. Each energy is then a single point from a fresh start, with its total moment held at a whole number. Where a closed shell on a slab had orbitals that polarise easily, or a narrow gap, a start with opposed moments was tried too, and a triplet if that won, if the gap was narrow or, in r²SCAN+rVV10, if one atom had filled and empty levels close together. A molecule with a small gap was tried at other total moments. Other methods began from r²SCAN+rVV10's moments, and on a slab kept an open shell's total. The lowest state is given, and that search can miss a lower one. The values in HSE06-D3(BJ), rev-vdW-DF2 and RPBE are such single points on r²SCAN+rVV10's structures, and not those methods' own minima or saddles. RPBE has no dispersion term, so can put a state that dispersion binds, as it does a large adsorbed molecule, far too high. Short launches in RPBE start each run, seed its spins, and print the charges of r²SCAN+rVV10's orbitals, which they then hold still. Their energies and forces, of which VASP can warn, aren't used.", "search": "Paths were searched with the potential PET-MAD (PET-MAD-S 1.6, learned from r²SCAN without spin), with D3(BJ) added. From 3 choices of reacting atoms it relaxed 238 poses with the bonds half made, tried to climb from 34 of them to saddles, and drove the bonds from 20 other starts, and found 32 paths, repeats included. The choices were of these sorts: at the grafted Al, with the molecule's hydrogen going straight to the Me; at the grafted Al, with the molecule's proton passed on by an NH₂ bonded to one Si; at the grafted Al, with the molecule's proton passed on by an NH₂ bonded to one Al and one Si. A second learned potential made 163 further searches for saddles and relaxed 200 poses of the adsorbed gas. 3 of the lowest paths were then tried in DFT. The record gives one that runs downhill from the gas if there is one, and otherwise the lowest, preferring those without side reactions. Each saddle has a negative curvature in DFT, and was followed down on both sides. A lower path, or another reaction altogether, may exist. Any barrier between the gas and the path's start wasn't searched for in DFT.", "zero_point_terms": "They are harmonic, from the vibrations of 19 atoms at and around the reacting bonds, with all the others held. Each is for r²SCAN+rVV10's own states, and needn't suit a method whose value is between others. DFT's are from central differences of 0.03 Å, which soften the turning of an X–H, so that a free H₂'s or HF's reads up to about 200i cm⁻¹. "}, "known_errors": ["This sort of step missed our check against measurements. Against 4 measured apparent activation energies, of silanes with silica's OH and of water with Al–CH₃, with zero-point terms added, r²SCAN+rVV10 was off by 0.27 eV on average (31% of their mean size), and too low in 2. On the same structures the error was 0.26 eV (30%) in HSE06-D3(BJ), 0.28 eV (33%) in rev-vdW-DF2, 0.48 eV (56%) in RPBE. Of 5 differences over 0.3 eV between those cases, r²SCAN+rVV10 had the right sign in 3, and was off by 0.45 eV (55%) on average. One reference was measured in supercritical CO₂, and one is our slope through two measured rates. No barrier of a metal precursor, or on a nitride, was checked. As a rough test of energies, one molecule's ligand exchanges in r²SCAN+rVV10 released this share of a whole cycle's measured heat, which includes the film's condensation: 72% for Al₂O₃. These checks, and any counts of repeated searches, are from calculations in our DFT code, another code. On our DFT code's structures for 81 cases, VASP's barriers and energies differed from that code's by a mean 0.016 eV in r²SCAN+rVV10 (1.4% of their mean size), by 0.009 eV or less in HSE06-D3(BJ) and RPBE (under 1%), and by 0.031 eV in rev-vdW-DF2 (3%). In the 38 quickest of 64 cases that were repeated whole, r²SCAN+rVV10's values differed by a median 0.013 eV (1%). But three of those searches ended with another path or site, and had values up to fourfold, or 1.5 eV, apart.", "In 97 random steps of this kind, searched with one potential, a second search with twice the tries found a path more than 0.1 eV lower, or one with no barrier, in 16, where barriers averaged 0.9 eV. Three slower ones hadn't ended, and neither search can find a mechanism that wasn't among its routes.", "In our DFT code, a finer k-mesh moved barriers and reaction energies by under 0.01 eV on average (under 1%), and by 0.17 eV at most.", "Energies are electronic ones, extrapolated to no smearing, with no zero-point, thermal or entropy terms and no spin–orbit coupling. They hold for this slab and coverage, and the slab's size wasn't varied for this case."], "reacting_bonds": {"site_and_mechanism": "at the grafted Al, with the molecule's hydrogen going straight to the Me", "bonds_to_form": ["H167–C160", "Al159–N165"], "bonds_to_break": ["N165–H167", "Al159–C160"]}, "outcome": "One saddle was found on the path.", "values": [{"quantity": "barrier", "definition": "The energy of the saddle less that of the adsorbed complex. The path itself starts 0.36 eV above the latter, and no barrier between those two was calculated.", "eV": {"r²SCAN+rVV10": 1.35, "HSE06-D3(BJ)": 1.44, "rev-vdW-DF2": 1.37, "RPBE": 1.54}, "agreement": "The slab's 3 methods with dispersion span 0.09 eV, or 7% of r²SCAN+rVV10's value.", "zero_point_term_to_add_eV": {"r²SCAN+rVV10": -0.11}}, {"quantity": "saddle's energy from the gas", "definition": "The energy of the saddle less that of the reactants apart. It's negative where the saddle lies below the gas's level.", "eV": {"r²SCAN+rVV10": 0.76, "HSE06-D3(BJ)": 0.91, "rev-vdW-DF2": 0.83, "RPBE": 1.45}, "agreement": "The slab's 3 methods with dispersion agree on the sign, and span 0.15 eV, or 20% of r²SCAN+rVV10's value. RPBE, without dispersion, has the same sign as r²SCAN+rVV10.", "zero_point_term_to_add_eV": {"r²SCAN+rVV10": -0.06}}, {"quantity": "reverse barrier", "definition": "The energy of the saddle less that of the path's end.", "eV": {"r²SCAN+rVV10": 1.67, "HSE06-D3(BJ)": 1.74, "rev-vdW-DF2": 1.67, "RPBE": 1.95}, "agreement": "The slab's 3 methods with dispersion span 0.07 eV, or 4% of r²SCAN+rVV10's value.", "zero_point_term_to_add_eV": {"r²SCAN+rVV10": -0.07}}, {"quantity": "adsorption energy", "definition": "The energy of the adsorbed complex less that of the reactants apart. It's negative where the gas binds, before it reacts. Only places near the reacting sites were searched.", "eV": {"r²SCAN+rVV10": -0.59, "HSE06-D3(BJ)": -0.54, "rev-vdW-DF2": -0.53, "RPBE": -0.1}, "agreement": "The slab's 3 methods with dispersion agree on the sign, and span 0.06 eV, or 10% of r²SCAN+rVV10's value. RPBE, without dispersion, has the same sign as r²SCAN+rVV10.", "zero_point_term_to_add_eV": {"r²SCAN+rVV10": 0.05}}, {"quantity": "reaction energy", "definition": "The energy of the products apart less that of the reactants apart. It's negative where the step releases energy. The surface after was relaxed from this path's end, and may not be in its lowest form.", "eV": {"r²SCAN+rVV10": -0.73, "HSE06-D3(BJ)": -0.66, "rev-vdW-DF2": -0.69, "RPBE": -0.6}, "agreement": "The slab's 3 methods with dispersion agree on the sign, and span 0.07 eV, or 10% of r²SCAN+rVV10's value. RPBE, without dispersion, has the same sign as r²SCAN+rVV10.", "zero_point_term_to_add_eV": {"r²SCAN+rVV10": -0.02}}, {"quantity": "reaction energy to the lowest product found", "definition": "The same equation's energy, to the lowest product found, which DFT relaxed from a like state that this or another case had reached on the same face. This case's series take this value. Its route or site, before it relaxed: with the graft at another, like site. In it Al159 is bonded to N98, N165, N141, N152 and Cl164; N165 is bonded to H168, N166 and Al159.", "eV": {"r²SCAN+rVV10": -1.47, "HSE06-D3(BJ)": -1.34, "rev-vdW-DF2": -1.4, "RPBE": -1.12}, "agreement": "The slab's 3 methods with dispersion agree on the sign, and span 0.13 eV, or 9% of r²SCAN+rVV10's value. RPBE, without dispersion, has the same sign as r²SCAN+rVV10."}, {"quantity": "reaction energy before anything leaves", "definition": "The energy of the path's end less that of the reactants apart.", "eV": {"r²SCAN+rVV10": -0.91, "HSE06-D3(BJ)": -0.83, "rev-vdW-DF2": -0.84, "RPBE": -0.5}, "agreement": "The slab's 3 methods with dispersion agree on the sign, and span 0.08 eV, or 9% of r²SCAN+rVV10's value. RPBE, without dispersion, has the same sign as r²SCAN+rVV10.", "zero_point_term_to_add_eV": {"r²SCAN+rVV10": 0.01}}, {"quantity": "desorption energy of what leaves", "definition": "The energy of the products apart less that of the path's end. It includes the surface's relaxation afterwards, and no barrier to it was searched for.", "eV": {"r²SCAN+rVV10": 0.18, "HSE06-D3(BJ)": 0.17, "rev-vdW-DF2": 0.15, "RPBE": -0.1}, "agreement": "The slab's 3 methods with dispersion agree on the sign, and span 0.03 eV, or 17% of r²SCAN+rVV10's value. RPBE, without dispersion, has the opposite sign to r²SCAN+rVV10.", "zero_point_term_to_add_eV": {"r²SCAN+rVV10": -0.03}}], "rate_constants": {"about": "log₁₀ of rates in s⁻¹ over one saddle at one site, by harmonic transition-state theory. Each takes its method's energies, and r²SCAN+rVV10's quantum vibrations of the atoms that the zero-point terms cover, with those under 50 cm⁻¹ raised to that. The spread is that of the methods with dispersion. It isn't the whole error, since tunnelling, other paths, anharmonic motion and the other atoms' entropy are left out. None is given where a barrier is too low for the theory, or from a molecule that the method binds by under 3kT. They haven't been checked against measurements, and aren't rates of growth or etching.", "tables": [{"of": "From the gas over the saddle. It's for a free site and an ideal gas at 1 Torr, and holds while adsorbed molecules mostly desorb again. None is given where they would mostly fill the site.", "rates": [{"celsius": 100, "log10_per_second": {"r²SCAN+rVV10": -8.5, "HSE06-D3(BJ)": -10.5, "rev-vdW-DF2": -9.5, "RPBE": -17.8}, "spread_in_decades": 2.0}, {"celsius": 200, "log10_per_second": {"r²SCAN+rVV10": -6.5, "HSE06-D3(BJ)": -8.0, "rev-vdW-DF2": -7.2, "RPBE": -13.8}, "spread_in_decades": 1.5}, {"celsius": 300, "log10_per_second": {"r²SCAN+rVV10": -5.1, "HSE06-D3(BJ)": -6.4, "rev-vdW-DF2": -5.7, "RPBE": -11.1}, "spread_in_decades": 1.3}, {"celsius": 400, "log10_per_second": {"r²SCAN+rVV10": -4.1, "HSE06-D3(BJ)": -5.2, "rev-vdW-DF2": -4.6, "RPBE": -9.2}, "spread_in_decades": 1.1}]}, {"of": "From the adsorbed complex over the saddle. The molecule can desorb instead, so this doesn't rank gases by how readily they react.", "rates": [{"celsius": 100, "log10_per_second": {"r²SCAN+rVV10": -5.3, "HSE06-D3(BJ)": -6.6, "rev-vdW-DF2": -5.5, "RPBE": null}, "spread_in_decades": 1.3}, {"celsius": 200, "log10_per_second": {"r²SCAN+rVV10": -1.8, "HSE06-D3(BJ)": -2.8, "rev-vdW-DF2": -2.0, "RPBE": null}, "spread_in_decades": 1.0}, {"celsius": 300, "log10_per_second": {"r²SCAN+rVV10": 0.5, "HSE06-D3(BJ)": -0.3, "rev-vdW-DF2": 0.3, "RPBE": null}, "spread_in_decades": 0.8}, {"celsius": 400, "log10_per_second": {"r²SCAN+rVV10": 2.1, "HSE06-D3(BJ)": 1.4, "rev-vdW-DF2": 2.0, "RPBE": null}, "spread_in_decades": 0.7}]}, {"of": "Backwards from the path's end over the saddle. The molecule can desorb instead, so this doesn't rank gases by how readily they react.", "rates": [{"celsius": 100, "log10_per_second": {"r²SCAN+rVV10": -11.1, "HSE06-D3(BJ)": -12.0, "rev-vdW-DF2": -11.2, "RPBE": null}, "spread_in_decades": 0.9}, {"celsius": 200, "log10_per_second": {"r²SCAN+rVV10": -6.7, "HSE06-D3(BJ)": -7.4, "rev-vdW-DF2": null, "RPBE": null}}, {"celsius": 300, "log10_per_second": {"r²SCAN+rVV10": -3.8, "HSE06-D3(BJ)": null, "rev-vdW-DF2": null, "RPBE": null}}]}]}, "notes": ["HSE06-D3(BJ)'s exact exchange is on VASP's coarser grid (PRECFOCK = Fast). "], "states": {"about": "All of these are r²SCAN+rVV10's, unless a key names another method. An atom's number is its place in the cell, and a bonded neighbour is any atom within about 1.3 times the sum of the covalent radii, which at a saddle can be a mere contact. Energies count from the surface before the step, with any arriving gas far away. An imaginary wavenumber is from DFT's curvature along a direction that the optimiser's model gave, so its size is roughly a lower limit. Stiff vibrations are the harmonic ones above 1300 cm⁻¹, of the atoms around the reacting bonds alone. A slab's gap and edges are those of the whole thin slab at its k-points, surface states and underside included, so they aren't the material's own. Where a molecule has no bound empty level, its LUMO is a state of its box. The dipole is the whole cell's, and is positive where its positive end is on top. Bader's charges are from VASP's smooth valence density, in basins that critic2 found, and in tests lay up to 0.23 e from those of our DFT code (about 6% of Si's, and 10% of H's). ", "in_order": [{"state": "the surface before the step", "is": "a minimum", "lengths_Å": {"Al159–C160": 1.99}, "bonded_neighbours_Å": {"Al159": "N101 1.86, N152 2.17, N133 2.24, C160 1.99, Cl164 2.22", "C160": "H163 1.10, H162 1.10, H161 1.10, Al159 1.99"}, "bader_charges_e": {"Al159": 2.39, "C160": -0.57}, "gap_eV": {"r²SCAN+rVV10": 3.94, "HSE06-D3(BJ)": 4.5}, "band_edges_from_the_vacuum_eV": {"r²SCAN+rVV10": {"highest_filled": -4.83, "lowest_empty": -0.9}, "HSE06-D3(BJ)": {"highest_filled": -5.42, "lowest_empty": -0.92}}, "dipole_e_Å": 0.26}, {"state": "the arriving gas", "is": "a molecule of N₂H₄", "lengths_Å": {"N165–H167": 1.02}, "stiff_vibrations_per_cm": [1328, 1666, 1680, 3418, 3430, 3524, 3530], "bonded_neighbours_Å": {"N165": "H168 1.01, H167 1.02, N166 1.43", "H167": "N165 1.02"}, "bader_charges_e": {"N165": -0.81, "H167": 0.4}, "homo_lumo_gap_eV": {"r²SCAN+rVV10": 5.76, "HSE06-D3(BJ)": 6.31}}, {"state": "the adsorbed complex", "is": "a minimum off the path, the lowest that was found with the gas whole, which may lie at another site", "energy_eV": -0.59, "lengths_Å": {"N165–H167": 1.02, "N165–H158": 2.17, "N165–H138": 2.41}, "bonded_neighbours_Å": {"H138": "N132 1.01", "H158": "N152 1.03", "N165": "H167 1.02, H168 1.02, N166 1.44", "H167": "N165 1.02"}, "bader_charges_e": {"H138": 0.46, "H158": 0.47, "N165": -0.83, "H167": 0.4, "sum over the atoms from the gas": 0.02}, "gap_eV": {"r²SCAN+rVV10": 3.71, "HSE06-D3(BJ)": 4.18}, "dipole_e_Å": 0.63}, {"state": "the path's start", "is": "a minimum", "energy_eV": -0.23, "lengths_Å": {"H167–C160": 2.52, "Al159–N165": 2.19, "N165–H167": 1.02, "Al159–C160": 2.02}, "other_bonds_since_the_reactants": "N142–Al159 formed, and N133–Al159 parted"}, {"state": "the saddle", "is": "a saddle", "energy_eV": 0.76, "lengths_Å": {"H167–C160": 1.43, "Al159–N165": 1.99, "N165–H167": 1.29, "Al159–C160": 2.44}, "angles_deg": {"N165–H167–C160": 166, "Al159–C160–H167": 52, "H167–N165–Al159": 67, "C160–Al159–N165": 74}, "imaginary_wavenumber_per_cm": 1221, "bonded_neighbours_Å": {"Al159": "H167 1.92, N101 1.92, N165 1.99, N152 2.03, N142 2.06, C160 2.44, Cl164 2.45, Si89 2.66", "C160": "H163 1.10, H162 1.10, H161 1.10, Al159 2.44", "N165": "H168 1.01, H167 1.29, N166 1.43, Al159 1.99", "H167": "N165 1.29, Al159 1.92"}, "bader_charges_e": {"Al159": 2.44, "C160": -0.44, "N165": -1.05, "H167": 0.37}, "gap_eV": {"r²SCAN+rVV10": 3.9, "HSE06-D3(BJ)": 4.48}, "dipole_e_Å": 0.16, "other_bonds_since_the_reactants": "N142–Al159 formed, and N133–Al159 parted"}, {"state": "the path's end", "is": "a minimum", "energy_eV": -0.91, "lengths_Å": {"H167–C160": 1.09, "Al159–N165": 1.84, "N165–H167": 2.92, "Al159–C160": 3.93}, "bonded_neighbours_Å": {"Al159": "N165 1.84, N101 1.85, N152 1.99, N142 2.11, Cl164 2.40, Si89 2.65", "C160": "H161 1.09, H167 1.09, H162 1.09, H163 1.09", "N165": "H168 1.01, N166 1.43, Al159 1.84", "H167": "C160 1.09"}, "bader_charges_e": {"Al159": 2.43, "C160": -0.01, "N165": -1.12, "H167": 0.04}, "gap_eV": {"r²SCAN+rVV10": 3.81, "HSE06-D3(BJ)": 4.3}, "dipole_e_Å": 0.52, "other_bonds_since_the_reactants": "N142–Al159 formed, and N133–Al159 parted"}, {"state": "the surface after the step", "is": "a minimum", "lengths_Å": {"Al159–N165": 1.84}, "bonded_neighbours_Å": {"Al159": "N165 1.84, N101 1.85, N152 1.99, N142 2.11, Cl164 2.40, Si89 2.65", "N165": "H168 1.01, N166 1.43, Al159 1.84"}, "bader_charges_e": {"Al159": 2.43, "N165": -1.14}, "gap_eV": {"r²SCAN+rVV10": 3.82, "HSE06-D3(BJ)": 4.34}, "band_edges_from_the_vacuum_eV": {"r²SCAN+rVV10": {"highest_filled": -4.56, "lowest_empty": -0.73}, "HSE06-D3(BJ)": {"highest_filled": -5.16, "lowest_empty": -0.82}}, "dipole_e_Å": 0.49, "other_bonds_since_the_reactants": "N142–Al159 formed, and N133–Al159 parted"}, {"state": "the leaving gas", "is": "a molecule of CH₄", "lengths_Å": {"H167–C160": 1.09}, "bonded_neighbours_Å": {"C160": "H163 1.09, H162 1.09, H167 1.09, H161 1.09", "H167": "C160 1.09"}, "bader_charges_e": {"C160": 0.05, "H167": -0.05}, "homo_lumo_gap_eV": {"r²SCAN+rVV10": 9.67, "HSE06-D3(BJ)": 10.15}}]}, "structures": {"about": "Positions in Å of the reacting groups and the atoms that hold them, with the vacuum along +z. The slab is periodic in its plane, so two bonded atoms may be printed a cell apart. The minima and saddles are r²SCAN+rVV10's.", "the path's start": "Si89 3.91 11.54 12.97; N101 4.58 10.00 13.06; N142 4.69 12.16 14.42; N152 6.86 9.10 14.47; Al159 5.13 10.17 14.97; C160 6.13 10.74 16.63; H161 5.57 11.46 17.24; H162 7.07 11.25 16.38; H163 6.40 9.90 17.28; Cl164 4.48 7.79 15.67; N165 3.31 10.41 16.16; N166 2.79 11.74 16.42; H167 3.73 10.08 17.02; H168 2.54 9.78 15.91; H169 2.15 11.69 17.21; H170 2.20 11.97 15.61", "the saddle": "Si89 3.93 11.52 12.96; N101 4.54 9.94 13.01; N142 4.79 12.02 14.43; N152 6.88 9.22 14.51; Al159 5.05 10.02 14.86; C160 6.25 10.65 16.89; H161 6.03 11.21 17.81; H162 6.91 11.32 16.32; H163 6.81 9.76 17.20; Cl164 4.60 7.72 15.56; N165 3.65 10.35 16.24; N166 2.94 11.59 16.38; H167 4.85 10.47 16.71; H168 3.11 9.56 16.58; H169 2.61 11.69 17.33; H170 2.13 11.58 15.76", "the path's end": "Si89 3.92 11.52 12.95; N101 4.51 9.94 12.95; N142 4.79 11.97 14.43; N152 6.90 9.32 14.57; Al159 5.00 9.89 14.74; C160 7.46 11.33 17.45; H161 7.57 11.94 18.35; H162 6.96 11.92 16.67; H163 8.45 11.03 17.11; Cl164 4.64 7.59 15.32; N165 4.24 10.18 16.38; N166 3.90 11.44 16.98; H167 6.85 10.45 17.66; H168 4.06 9.40 17.01; H169 4.48 11.60 17.81; H170 2.94 11.42 17.30"}, "run_times": ["search for the lowest product with the learned potential PET-MAD and D3(BJ), 2 runs (169 to 170 atoms): 665 to 688 s each on 16 vCPUs (AMD EPYC).", "first guesses at the step's saddles with the learned potential PET-MAD and D3(BJ), 2 runs (169 to 170 atoms): 637 to 834 s each on 16 vCPUs (AMD EPYC).", "relaxations with a learned potential, and not DFT, 3 runs (164 to 170 atoms): 47 to 87 s each on one shared H100.", "checks of the proposed structures with the learned potential PET-MAD and D3(BJ), 3 runs (169 to 170 atoms): 62 to 837 s each on 8 vCPUs (AMD EPYC).", "r²SCAN+rVV10 relaxation in VASP, with the learned potential PET-MAD choosing the steps (159 atoms): 1,488 s on 16 vCPUs (AMD EPYC).", "r²SCAN+rVV10 single point in VASP, after a rough start in RPBE, 19 runs (159 to 170 atoms): 266 to 540 s each on 32 vCPUs (AMD EPYC, Intel Xeon).", "r²SCAN+rVV10 relaxation of a molecule in VASP, with the learned potential PET-MAD choosing the steps, 4 runs (5 to 10 atoms): 101 to 507 s each on 8 vCPUs (AMD EPYC, Intel Xeon).", "r²SCAN+rVV10 single point of a molecule in VASP, after a rough start in RPBE, 4 runs (5 to 10 atoms): 85 to 121 s each on 8 vCPUs (AMD EPYC, Intel Xeon).", "r²SCAN+rVV10 relaxation in VASP, with the learned potential PET-MAD choosing the steps, 15 runs (164 to 170 atoms): 315 to 824 s each on 32 vCPUs (AMD EPYC, Intel Xeon).", "search for the step's paths with the learned potential PET-MAD and D3(BJ) (170 atoms): 14,130 s on 16 vCPUs (AMD EPYC).", "searches for saddles and their ends with a learned potential, and not DFT, 3 runs (170 atoms): 33 to 601 s each on one shared H100.", "turning groups about their bonds, with no energies: 3 s on 4 vCPUs (AMD EPYC).", "r²SCAN+rVV10 search for saddles and their ends in VASP, with the learned potential PET-MAD choosing the steps (170 atoms): 7,674 s on 32 vCPUs (AMD EPYC).", "rev-vdW-DF2 single point in VASP, after a rough start in RPBE, 6 runs (164 to 170 atoms): 236 to 351 s each on 16 vCPUs (AMD EPYC).", "RPBE single point in VASP, after a rough start in RPBE, 6 runs (164 to 170 atoms): 166 to 267 s each on 16 vCPUs (AMD EPYC, Intel Xeon).", "HSE06-D3(BJ) single point in VASP, after a rough start in RPBE, 6 runs (164 to 170 atoms): 756 to 1,232 s each on 32 vCPUs (AMD EPYC, Intel Xeon).", "rev-vdW-DF2 single point of a molecule in VASP, after a rough start in RPBE, 2 runs (5 to 6 atoms): 33 to 43 s each on 8 vCPUs (AMD EPYC).", "RPBE single point of a molecule in VASP, after a rough start in RPBE, 2 runs (5 to 6 atoms): 20 to 24 s each on 8 vCPUs (AMD EPYC).", "HSE06-D3(BJ) single point of a molecule in VASP, after a rough start in RPBE, 2 runs (5 to 6 atoms): 29 to 35 s each on 8 vCPUs (AMD EPYC).", "r²SCAN+rVV10 force constants by finite differences in VASP, 5 runs (164 to 170 atoms): 7,160 to 9,623 s each on 32 vCPUs (AMD EPYC, Intel Xeon).", "r²SCAN+rVV10 force constants by finite differences in VASP, 2 runs (5 to 6 atoms): 693 to 969 s each on 8 vCPUs (AMD EPYC)."]}